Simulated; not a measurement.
{"formula": "Rb2UO2Cl4·2H2O", "space_group": "P-1", "property": "orbital make-up of the electronic states", "method": {"name": "r²SCAN, with Löwdin's projections of the states", "program": "our DFT code", "known_error": "In our tests on 61 crystals, our DFT code and VASP agreed within 0.05 eV on a centre and 1 point on a share nine times in ten, but another choice of orbitals often changes a share by 10 to 60% of itself, and typically moves a centre by 0.1 eV, or by 0.3 for an early metal's d and 0.7 for a metal's p."}, "notes": ["Our DFT code projects the states on free atoms' orbitals, made orthogonal by Löwdin's method, and our own script averages over energy, so counts and shares are approximate.", "A shell's centre is the mean energy of the middle 80% of its filled states, over all its element's atoms, and its marks are the means around their 10% and 90% points. Its count includes its share of the bonds, so a formally empty shell has one too.", "What a shell has below the lowest energy that is counted, as in the 2s bands of N, O and F, is left out, so its count can be short.", "Energies are from the valence-band top, and states are counted down to −12 eV, or −17 for Rb 4p. A shell may have gaps between its marks, so its centre is a mean and needn't be a level. Weight in a distant band can pull a mark far out, and the centre too.", "In reality the 5f states of U are much changed by spin–orbit coupling and by correlation, which are left out, so their figures are only a rough guide.", "The shares of the highest filled and the lowest empty state are means over any states that are degenerate with them. Those within 0.3 eV can differ, since a flatter band nearby can outweigh that state.", "The rest of the states lies in shells that aren't named, such as most elements' outer s, or in no orbital, as between the atoms. Most metals' empty p shells aren't projected on, so their neighbours' counts and shares take in part of that weight.", "The d shell of U is wide enough to take in part of the neighbours' states, so its weight in the filled states can be too high.", "These states are calculated without spin–orbit coupling, which would split Rb 4p.", "The remaining notes are on the crystal's structure and ground state.", "Where empty 5f levels set the gap, that in r²SCAN can be far narrower than a hybrid functional's, and we haven't tested it against measurement.", "With spin–orbit coupling a gap in r²SCAN is usually too narrow, so it needn't be nearer the real one than the gap without."], "values": {"filled_shells": {"Rb 4p": {"electrons_per_atom": 6.0, "centre_eV": -7.87, "lower_mark_eV": -7.9, "upper_mark_eV": -7.8}, "U 6d": {"electrons_per_atom": 1.8, "centre_eV": -2.57, "lower_mark_eV": -3.2, "upper_mark_eV": -1.4}, "U 5f": {"electrons_per_atom": 2.7, "centre_eV": -1.53, "lower_mark_eV": -2.3, "upper_mark_eV": -0.3}, "O 2p": {"electrons_per_atom": 4.7, "centre_eV": -2.58, "lower_mark_eV": -6.2, "upper_mark_eV": -0.5}, "H 1s": {"electrons_per_atom": 0.4, "centre_eV": -5.92, "lower_mark_eV": -6.4, "upper_mark_eV": -3.0}, "Cl 3p": {"electrons_per_atom": 5.5, "centre_eV": -0.86, "lower_mark_eV": -1.9, "upper_mark_eV": -0.3}}, "shares_within_0.3_eV_of_the_valence_band_top_percent": {"Cl 3p": 74, "O 2p": 14, "U 5f": 8, "the rest": 3}, "shares_within_0.3_eV_of_the_conduction_band_bottom_percent": {"U 5f": 93, "Cl 3p": 6, "the rest": 1}, "shares_of_the_highest_filled_state_percent": {"Cl 3p": 65, "U 5f": 15, "O 2p": 14, "the rest": 5}, "shares_of_the_lowest_empty_state_percent": {"U 5f": 100}}, "structure": {"cell": {"a": 6.834, "b": 6.916, "c": 7.444, "alpha": 91.94, "beta": 100.98, "gamma": 118.91}, "sites": [["Rb", "2i", 0.4301, 0.7588, 0.2571], ["U", "1a", 0, 0, 0], ["O", "2i", 0.2497, 0.9836, 0.9882], ["O", "2i", 0.2502, 0.7701, 0.5767], ["H", "2i", 0.1017, 0.7586, 0.5691], ["H", "2i", 0.2536, 0.6684, 0.6615], ["Cl", "2i", 0.1692, 0.3831, 0.8588], ["Cl", "2i", 0.2074, 0.2236, 0.3431]], "relaxed_in": "r²SCAN", "starting_structure": "a measured one from the Crystallography Open Database"}, "ground_state": {"method": "r²SCAN", "program": "our DFT code", "energy_above_hull_meV_per_atom": 0, "magnetic_order": "none"}, "notes_on_the_results": {"notes": ["The highest energy at which Rb 4p holds most of the states is −7.78 eV, and the next band begins 1.35 eV above that."]}, "run_times": {"this_property": ["Our DFT code, r²SCAN single point with density of states (15 atoms, 100 k-points, 800-point k-mesh for the density of states): 43 s on 16 vCPUs (AMD EPYC)."]}}